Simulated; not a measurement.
{"series": "Loss of acac from Ga(acac)Z2 as a radical, in the gas", "what_changes": "the ligand Z, which stays", "about": "These values are gathered from the members' own records, and the series may have further members that aren't given here. A pair of members is compared in the methods that have both. The methods disagree on it if two put it in opposite orders, each by more than any stated margin, and it's otherwise too close to tell if one is within that margin. Signs are counted likewise. A percentage is null where the mean size is within the margin. Agreement between methods doesn't show that they're right.", "quantities": [{"quantity": "the reaction's enthalpy at 298 K, in kJ/mol", "methods_and_checks": ["Single points, in Gaussian bases, on PBE0-D3(BJ) structures, with shared vibrational and spin–orbit terms. CCSD(T) is in a triple-zeta basis, with MP2's correction to quadruple zeta. A member may never have been made. The check that follows covers only the members that are marked as within it. On 36 measured main-group bond enthalpies (nearly all to H, halogens or alkyls, and none of them to Ga or In), ωB97M-V is off by a mean of 10 kJ/mol (3.1%), and passes the marks that were set beforehand."], "members": [{"member": "GaMe2(acac) (Z = Me)", "ωB97M-V": 453.1, "PBE0-D3(BJ)": 444.2, "r²SCAN-D4": 446.9, "ωB97M(2)": 463.1, "CCSD(T)": 461.1}, {"member": "GaCl2(acac) (Z = Cl)", "ωB97M-V": 430.8, "PBE0-D3(BJ)": 422.4, "r²SCAN-D4": 424.1, "ωB97M(2)": 443.7, "CCSD(T)": 443.3}, {"member": "Ga(acac)3 (Z = acac, acetylacetonato)", "note": "The DFT code warned of Ga(acac)2 in ωB97M-V (changed spin), so that method's value is less sure. The DFT code warned of Ga(acac)2 in ωB97M(2) (changed spin), so that method's value is less sure. The DFT code warned of Ga(acac)2 in r²SCAN-D4 (changed spin), so that method's value is less sure.", "ωB97M-V": 431.5, "PBE0-D3(BJ)": 376.7, "r²SCAN-D4": 370.9, "ωB97M(2)": 434.8}], "agreement": {"margin": 4.0, "all methods": {"on_each_member's_sign": {"agree": 3, "disagree": 0}, "on_each_pair's_order": {"agree": 2, "disagree": 0, "too_close_to_tell": 1}}, "PBE0-D3(BJ) against ωB97M-V": {"on_each_member's_sign": {"agree": 3, "disagree": 0}, "on_each_pair's_order": {"agree": 2, "disagree": 0, "too_close_to_tell": 1}, "mean_difference": -24.0, "mean_absolute_difference_as_percent_of_the_mean_size": 5.5, "mean_absolute_difference_in_changes_between_members_as_percent_of_their_mean_size": 208.1}, "r²SCAN-D4 against ωB97M-V": {"on_each_member's_sign": {"agree": 3, "disagree": 0}, "on_each_pair's_order": {"agree": 2, "disagree": 0, "too_close_to_tell": 1}, "mean_difference": -24.5, "mean_absolute_difference_as_percent_of_the_mean_size": 5.6, "mean_absolute_difference_in_changes_between_members_as_percent_of_their_mean_size": 243.9}, "ωB97M(2) against ωB97M-V": {"on_each_member's_sign": {"agree": 3, "disagree": 0}, "on_each_pair's_order": {"agree": 2, "disagree": 0, "too_close_to_tell": 1}, "mean_difference": 8.73, "mean_absolute_difference_as_percent_of_the_mean_size": 2.0, "mean_absolute_difference_in_changes_between_members_as_percent_of_their_mean_size": 43.0}, "CCSD(T) against ωB97M-V": {"on_each_member's_sign": {"agree": 2, "disagree": 0}, "on_each_pair's_order": {"agree": 1, "disagree": 0}, "mean_difference": 10.2, "mean_absolute_difference_as_percent_of_the_mean_size": 2.3, "mean_absolute_difference_in_changes_between_members_as_percent_of_their_mean_size": 20.2}}}]}